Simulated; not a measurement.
{"formula": "Ta3Mo2Pt", "space_group": "P4/mmm", "property": "plasma frequency and Fermi velocity", "method": {"name": "r²SCAN", "program": "The DFT code and BoltzTraP2 26.3.1", "known_error": "In our tests on 28 metals, its plasma frequencies missed the measured ones by 13% in the median and were mostly too high, most of all in the magnets Fe and FeSn, at 1.7 and 2.6 times the measured."}, "notes": ["BoltzTraP2 interpolated the bands from 480 irreducible k-points. The sums over the Fermi surface are at 300 K, without spin–orbit coupling. The plasma frequency is Drude's, unscreened. All electrons are taken to have one mean free path λ, which isn't calculated. Correlations that make electrons heavier are left out."], "values": {"plasma_frequency_eV": 4.58, "rms_fermi_velocity_1e5_m_per_s": 4.91, "resistivity_times_mean_free_path_1e-16_ohm_m2": 12.3, "lowest_plasma_frequency_eV": 4.47, "highest_plasma_frequency_eV": 4.8, "resistivity_times_mean_free_path_along_best_axis_1e-16_ohm_m2": 12.0, "resistivity_times_mean_free_path_along_worst_axis_1e-16_ohm_m2": 12.5}, "structure": {"cell": {"a": 3.251, "c": 9.472}, "sites": [["Ta", "1a", 0, 0, 0], ["Ta", "2g", 0, 0, 0.3271], ["Mo", "2h", 0.5, 0.5, 0.1713], ["Pt", "1d", 0.5, 0.5, 0.5]], "relaxed_in": "r²SCAN", "starting_structure": "a calculated one from the Alexandria database"}, "ground_state": {"method": "r²SCAN", "program": "dft", "energy_above_hull_meV_per_atom": 45, "magnetic_order": "none"}, "notes_on_the_results": {"notes": ["The plasma frequency is 4.47 eV in the ab plane and 4.80 along c, with a root mean square of 4.58. On their own k-mesh, these sums have 0.56 states per eV and atom at the Fermi level.", "The resistivity times λ is 12.5 × 10⁻¹⁶ Ω m² in the ab plane and 12.0 along c, with a harmonic mean of 12.3."]}, "run_times": {"this_property": ["r²SCAN single point with band energies, 4 runs (6 atoms, 432 k-points): from 19 s (bands at 84 k-points) to 44 s (bands at 320 k-points) on 4 vCPUs (Intel Xeon), summing to 2.2 min.", "r²SCAN single point with band energies (6 atoms, 432 k-points, bands at 480 k-points): 7 s on 16 vCPUs (Intel Xeon).", "BoltzTraP2, band interpolation and Boltzmann transport, 3 runs (6 atoms): from 7 s (8 bands, 84 irreducible k-points) to 9 s (9 bands, 480 irreducible k-points) on 4 vCPUs (Intel Xeon), summing to 23 s.", "Together these used 12 vCPU-minutes."]}}